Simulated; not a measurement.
{"formula": "K2TlNpBr6", "space_group": "P2_1/c", "property": "magnetic ordering temperature, exchange couplings and magnons", "method": {"name": "r²SCAN+U (U = 1 eV on Np) fit to collinear orders' energies, with a classical Monte Carlo", "program": "The DFT code and UppASD 6.0.2", "known_error": "Our tests had too few crystals with such spins to give its error."}, "notes": ["These values belong to the calculated collinear order, which may well not be the real one, and another order would have others.", "The couplings are from the energies of collinear orders, with the relaxed crystal held. 13 runs were made, in cells of up to 40 atoms. The k-meshes have 8 to 12 points.", "The Curie–Weiss temperature is much rougher than an ordering temperature, and can have the wrong sign where couplings compete.", "With the same couplings, quantum spins S would have mean-field and Curie–Weiss temperatures (S + 1)/S times as large as these classical ones.", "With a U the couplings and magnons may still be too strong. Classical spins order too low, which can hide that in the temperature.", "The remaining notes are on the crystal's structure and ground state.", "The ground state's moments on neptunium are the spins alone, without the orbital moments that spin–orbit coupling brings. The real moments on neptunium, and their order, may be quite different, or they may vanish.", "With spin–orbit coupling a gap in r²SCAN+U is usually too narrow, so it needn't be nearer the real one than the gap without.", "r²SCAN+U can choose the wrong magnetic order, or give one to a crystal that really has none."], "caution": "Some of these results are doubtful; see the notes after them.", "values": {"curie_temperature_K": null}, "structure": {"cell": {"a": 7.76, "b": 8.57, "c": 13.436, "beta": 122.71}, "sites": [["K", "4e", 0.2057, 0.0909, 0.744], ["Tl", "2a", 0, 0, 0], ["Np", "2d", 0.5, 0, 0.5], ["Br", "4e", 0.1329, 0.1732, 0.4361], ["Br", "4e", 0.2636, 0.7112, 0.4213], ["Br", "4e", 0.413, 0.0654, 0.2647]], "relaxed_in": "r²SCAN+U (U = 1 eV on Np)", "starting_structure": "a calculated one from the Alexandria database"}, "ground_state": {"method": "r²SCAN+U", "program": "dft", "energy_above_hull_meV_per_atom": 27, "magnetic_order": "ferromagnetic", "kind_of_order_is_decided_in_this_method": false}, "notes_on_the_results": {"notes": ["The fit is too poor for any of the figures below to be given as a value. Such a misfit comes from couplings of more than two spins, from orbitals that are filled differently in different orders, or from longer couplings than could be fitted.", "They are fitted to E = −Σ J e·e over pairs of unit vectors, so a positive J favours parallel spins. There are 4 couplings, out to 8.6 Å, which take in those of longer bonds. Of the couplings, 3 are too small to tell from none, and taken as none. The fit misses the energies by 0.03 meV per spin, where those energies span 0.08 meV per spin. The spins are Np 4.0 μB, by the orders' net moments. Spin–orbit coupling is left out, and the functional describes the f moments of Np badly, so what follows may be far from the truth.", "The chief couplings in meV, each with the first atom's number of such neighbours: Np–Np +0.02 (2 at 8.57 Å).", "All of one atom's couplings add up to: Np +0.04 meV.", "In the model this order is stable against every small turn, so no spiral, canting or other order lies lower.", "In a classical Monte Carlo (UppASD) it orders at 0.00 K, against 0.14 K in mean field. Its couplings of over a twentieth of the strongest join the spins only into chains. The Monte Carlo's figure then rests on what little holds the order together, and on the shape of the sample that was simulated, so it isn't given as a value. Whether and where the real crystal orders would also depend on quantum fluctuations and on the anisotropy, which is left out. The Curie–Weiss temperature is +0.14 K for these classical spins.", "Magnons, by UppASD's linear spin-wave theory without anisotropy: their band is 0.04 meV wide, and the long waves depend too much on distant couplings to be settled.", "The remaining notes are on the crystal's structure and ground state.", "The magnetic order is undecided, since the lowest states are too close to rank with confidence. The spins lie 7.8 Å or more apart and hardly couple, so they would be paramagnetic at all but the lowest temperatures."]}, "run_times": {"this_property": ["r²SCAN+U single point, 12 runs (spin-polarised): from 26 s (20 atoms, 12 k-points) to 2.0 min (40 atoms, 8 k-points) on 16 vCPUs (Intel Xeon), summing to 16 min.", "r²SCAN+U single point (20 atoms, 12 k-points, spin-polarised): 75 s on 4 vCPUs (Intel Xeon).", "UppASD, classical Heisenberg Monte Carlo temperature scan with the model's ground state and spin waves (2 spins and 2 couplings per cell, supercells of some thousands of spins): 35 s on 16 vCPUs (AMD EPYC).", "Together these used 4.6 vCPU-hours."]}}